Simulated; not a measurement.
{"formula": "Ba2SrSc2O6", "space_group": "I4/mmm", "property": "Seebeck coefficient against doping and temperature", "of": {"carriers": "holes"}, "method": {"name": "Boltzmann equation at a constant relaxation time, on HSE06's bands with spin–orbit coupling, as our own script fitted them to its levels and r²SCAN's", "program": "The DFT code and BoltzTraP2 26.3.1", "known_error": "In our only tests with gaps over 1 eV in r²SCAN, on three oxides and TiCoSb, whose gaps reach 2.2 eV, it fell short of all 14 measured coefficients, typically by a third. Our checks add no k-points between the lines that a note describes, so a value can occasionally be off by several times what they show, above all where many bands cross near an edge, as in a supercell."}, "notes": ["Each mass is that of one parabolic band with as many holes and the same conductivity or Seebeck coefficient.", "While one sign of carrier conducts, the coefficient depends on how the relaxation time changes with energy, and not on its length. The second set of values has scattering in proportion to the density of states, which in doped crystals missed measurements by more, nearly always falling short, and sometimes had the wrong sign.", "Doping only moves the Fermi level in the static crystal's bands, which is crude at 10²¹ per cm³. Phonon drag and polarons are left out, and whether the crystal can be so doped or so heated isn't calculated.", "The remaining notes are on the crystal's structure and ground state.", "The gap in r²SCAN is typically 20 to 30% too narrow, by our tests."], "caution": "Some of these results are doubtful; see the notes after them.", "values": {"net_doping_per_cm3": [1e+18, 1e+19, 1e+20, 1e+21], "seebeck_coefficient_microvolt_per_K": {"300 K": [558, 359, 164, 49], "600 K": [633, 435, 240, 94], "900 K": [693, 495, 300, 138]}, "seebeck_coefficient_with_scattering_by_density_of_states_microvolt_per_K": {"300 K": [550, 352, 155, -12], "600 K": [600, 402, 202, 24], "900 K": [636, 437, 239, 59]}, "seebeck_coefficient_by_axis_microvolt_per_K": {"a": {"300 K": [558, 359, 164, 49], "600 K": [633, 435, 240, 94], "900 K": [693, 494, 300, 138]}, "c": {"300 K": [null, null, null, null], "600 K": [null, null, null, null], "900 K": [null, null, null, null]}}, "conductivity_over_relaxation_time_1e18_per_ohm_m_s": {"300 K": [0.021, 0.21, 2.1, 17], "600 K": [0.02, 0.2, 1.9, 16], "900 K": [0.018, 0.18, 1.7, 15]}, "conductivity_over_relaxation_time_by_axis_1e18_per_ohm_m_s": {"a": {"300 K": [0.032, 0.32, 3.1, 25], "600 K": [0.03, 0.3, 2.9, 24], "900 K": [0.027, 0.27, 2.6, 22]}, "c": {"300 K": [null, null, null, null], "600 K": [null, null, null, null], "900 K": [null, null, null, null]}}, "fermi_level_below_the_valence_band_top_eV": {"300 K": [-0.12, -0.05, 0.02, 0.2], "600 K": [-0.27, -0.15, -0.02, 0.19], "900 K": [-0.45, -0.27, -0.09, 0.16]}, "conductivity_mass_in_electron_masses": {"300 K": [1.3, 1.3, 1.3, 1.7], "600 K": [1.4, 1.4, 1.5, 1.8], "900 K": [1.6, 1.6, 1.6, 1.9]}, "seebeck_mass_in_electron_masses": {"300 K": [1.6, 1.6, 1.5, 1.6], "600 K": [1.5, 1.5, 1.5, 1.7], "900 K": [1.6, 1.6, 1.6, 1.8]}, "highest_power_factor_over_relaxation_time_1e10_W_per_m_K2_s": {"300 K": 5.6, "600 K": 14, "900 K": 28}, "doping_at_that_power_factor_per_cm3": {"300 K": 1e+20, "600 K": 9e+20, "900 K": 1e+21}, "seebeck_coefficient_at_that_power_factor_microvolt_per_K": {"300 K": 167, "600 K": 100, "900 K": 138}, "gap_of_these_bands_eV": 4.03}, "structure": {"cell": {"a": 4.109, "c": 20.813}, "sites": [["Ba", "4e", 0, 0, 0.1801], ["Sr", "2a", 0, 0, 0], ["Sc", "4e", 0, 0, 0.4031], ["O", "4e", 0, 0, 0.3082], ["O", "8g", 0, 0.5, 0.079]], "relaxed_in": "r²SCAN", "starting_structure": "a calculated one from the Open Quantum Materials Database"}, "ground_state": {"method": "r²SCAN", "program": "dft", "energy_above_hull_meV_per_atom": 0, "magnetic_order": "none"}, "notes_on_the_results": {"notes": ["The bands are r²SCAN's, corrected by a fit to HSE06's own levels at 46 k-points. Near the edges the fit misses a point that is left out of it by about 1 meV, on average.", "The bands have a gap of 4.03 eV, against a gap of 3.03 eV in r²SCAN with spin–orbit coupling.", "Within 0.3 eV of their top, the valence bands have maxima at the zone-boundary point k = (0.5, 0.5, 0) (one valley) and at the zone-boundary point k = (0.5, 0.5, 0.5) (one valley, 0.18 eV lower). Here k is in the reciprocal axes of the conventional cell. Valleys with a barrier of under 15 meV between them count as one. Where two bands cross, the interpolation can make the crossing look like a valley.", "The sums count the calculated bands' states within 1.2 eV of the band edges, with BoltzTraP2's limit on the Fermi function's argument (fd._FD_XMAX) set to 60. For the second set, our script finds the mean squared velocity at each energy in bins of 0.005 meV, on up to eight randomly shifted k-meshes.", "BoltzTraP2 interpolated the bands from 164 k-points that symmetry leaves distinct, and misses further points near the edges by about 1 meV. The crystal's lattice planes lie up to 10.4 Å apart, so each k-point near a band edge was put on a line of 12 across the zone, at right angles to those planes. As a check, the sums were repeated with lines of half as many, and with a Fourier series that is smoother from one line to the next, each time with other random shifts. That changes the given tables of Seebeck coefficients and conductivities by 1% or less, with a coefficient's size taken as at least 86 μV/K and at most 500. Any that it changes by over 5%, or doesn't give, is null, as is an axis's coefficient wherever its conductivity is. So is any mass or power factor that rests on one, or itself changes by over 10%, or whose best doping isn't settled. The values along an axis are null wherever it conducts under 2% as well as the best, since the fit's errors of a few meV can exceed the bands' own dispersion along it.", "The values without an axis are for grains of all orientations side by side. It can conduct under 5% as well along c as it does at best, so the coefficient there is of little use.", "The highest power factor is sought among the dopings of 10¹⁷ to 10²¹ per cm³ that give the coefficient the carriers' own sign, and leave the Fermi level within 0.5 eV of the gap. At 900 K it is still rising at one of those limits."]}, "run_times": {"this_property": ["r²SCAN+SOC single point with band energies, 2 runs (11 atoms, 64 k-points): 11 s (bands at 30 k-points) and 18 s (bands at 59 k-points) on 16 vCPUs (AMD EPYC).", "r²SCAN+SOC single point with band energies (11 atoms, 64 k-points, bands at 6 k-points): 17 s on 4 vCPUs (AMD EPYC).", "Gaussian-process model of a hybrid's correction to the bands, 3 runs: 1 s each on 4 vCPUs (AMD EPYC), summing to 3 s.", "HSE06+SOC single point with band energies, 2 runs (11 atoms, 25 k-points, light settings): 66 s (bands at 22 k-points) and 67 s (bands at 18 k-points) on 16 vCPUs (AMD EPYC).", "r²SCAN+SOC single point with band energies (11 atoms, 64 k-points, bands at 105 k-points): 27 s on 16 vCPUs (Intel Xeon).", "BoltzTraP2, band interpolation and Boltzmann transport, 3 runs (11 atoms, 8 bands): from 18 s (164 irreducible k-points) to 21 s (90 irreducible k-points) on 4 vCPUs (AMD EPYC), summing to 59 s.", "BoltzTraP2, band interpolation and search for valleys (11 atoms, 8 bands, 65 irreducible k-points): 3 s on 4 vCPUs (AMD EPYC).", "Together these used 56 vCPU-minutes."]}}